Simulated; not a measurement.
{"material": "amorphous As₄₁Se₅₉", "nominal_atomic_percent": {"As": 41.0, "Se": 59.0}, "how_its_cells_were_made": "A learned potential (a NEP) cooled 6 melts of about 100 atoms (starting temperature 1200 K) at 0.7 K/ps, under 0.3 GPa, and another, PET-MAD, annealed them. VASP, in r²SCAN+rVV10 without spin, then relaxed each glass's atoms and volume at 0 K. The melts were cooled under a load, which was chosen to bring six trial glasses near their measured densities. So fast a quench leaves more disorder than a real glass has, and the composition may really crystallise or unmix.", "cell": "Number 5 of 6. One cell's values scatter about the glass's.", "atoms_in_the_cell": {"As": 40, "Se": 58}, "structure": {"method": "A learned potential's quench, last relaxed in r²SCAN+rVV10 by our DFT code.", "cubic_cell_side_angstrom": 14.09, "positions_angstrom": {"As": [[7.43, 12.75, 8.39], [2.0, 2.11, 4.63], [10.31, 5.91, 13.6], [0.58, 1.72, 11.69], [13.62, 13.94, 2.22], [10.5, 2.52, 4.6], [1.74, 4.38, 9.75], [3.31, 0.88, 2.89], [0.19, 8.88, 8.78], [11.52, 9.64, 12.55], [3.98, 4.0, 7.11], [0.42, 0.04, 9.63], [2.98, 8.03, 3.12], [0.06, 3.38, 1.35], [12.25, 8.93, 6.19], [7.43, 13.45, 14.01], [4.86, 7.13, 5.65], [5.77, 13.52, 5.19], [7.06, 2.58, 9.82], [7.32, 5.28, 6.94], [14.06, 9.44, 3.61], [9.14, 13.9, 11.23], [5.72, 4.45, 0.84], [6.34, 10.07, 13.8], [8.39, 2.16, 2.11], [10.86, 4.5, 3.03], [2.68, 8.11, 10.41], [2.27, 5.11, 13.64], [10.83, 5.34, 10.44], [13.91, 11.88, 13.12], [3.72, 12.97, 10.14], [4.14, 1.54, 7.49], [12.6, 0.97, 7.08], [5.22, 6.75, 12.3], [3.21, 11.41, 13.05], [10.3, 10.77, 8.8], [7.12, 8.39, 3.29], [8.43, 11.08, 5.18], [9.24, 7.31, 10.29], [10.6, 8.51, 3.69]], "Se": [[13.68, 3.3, 10.16], [5.28, 4.35, 12.54], [3.58, 13.0, 4.3], [13.45, 10.66, 7.32], [3.44, 1.47, 9.75], [6.76, 13.8, 11.67], [12.18, 13.8, 9.13], [4.51, 6.64, 9.98], [13.11, 11.75, 1.34], [8.67, 7.5, 12.55], [12.87, 0.91, 12.81], [11.77, 3.21, 1.19], [8.11, 2.27, 4.52], [9.98, 9.13, 7.09], [3.42, 4.47, 1.58], [6.72, 7.63, 7.12], [1.45, 12.0, 9.82], [6.14, 2.12, 1.26], [9.32, 1.73, 9.73], [9.7, 4.09, 12.15], [1.79, 9.87, 2.1], [8.74, 4.56, 1.96], [3.91, 3.66, 4.74], [4.45, 10.55, 11.23], [13.1, 7.14, 7.58], [0.11, 3.3, 3.78], [9.19, 12.9, 6.73], [13.89, 9.42, 12.81], [6.28, 6.18, 3.91], [9.07, 7.88, 1.96], [6.57, 1.77, 7.6], [11.8, 11.99, 11.97], [1.66, 4.6, 7.35], [3.12, 7.34, 13.43], [0.8, 6.45, 10.49], [7.15, 12.37, 3.57], [9.51, 0.54, 13.52], [5.63, 11.87, 6.99], [4.83, 11.62, 0.76], [0.19, 13.08, 4.38], [8.42, 11.22, 0.13], [12.41, 8.29, 2.16], [10.3, 10.96, 3.67], [7.5, 4.94, 9.34], [5.85, 8.23, 1.27], [11.23, 8.89, 10.22], [8.0, 10.63, 9.52], [3.41, 13.75, 12.36], [1.78, 0.02, 1.29], [2.49, 8.74, 8.07], [0.4, 5.75, 0.95], [12.2, 6.33, 12.18], [1.12, 7.56, 4.59], [0.88, 0.77, 7.39], [4.44, 9.29, 4.68], [10.72, 3.77, 6.66], [9.61, 5.81, 6.33], [12.19, 13.29, 5.41]]}}, "density": {"method": "The volume that VASP's r²SCAN+rVV10 gave after the learned potential's quench.", "known_error": "It was about 4% under the measured density in 32 chalcogenide glasses and films.", "g_per_cm3": 4.5}, "thermal_conductivity": {"method": "Calculated by the harmonic theory of Allen and Feldman, in r²SCAN+rVV10 without spin, by our plane-wave PAW DFT code. That relaxed the cell's atoms again at its volume, to 0.003 eV/Å, and found its force constants by perturbation theory, at 300 eV and Γ. They were interpolated to 4×4×4 wavevectors, with the long-ranged forces of the Born charges. A mode's diffusivity sums its couplings to the others by the heat flux, and we gave that sum's delta function a Gaussian's standard deviation of 0.4 meV, which is four spacings of the lower half of the modes. The modes have Bose–Einstein statistics, and the structure is frozen at every temperature. Anharmonicity, the long free paths of sound waves, any electrons' heat and a film's interfaces are left out.", "known_error": "It usually reads low, and it failed its check on changes. For about 35 chalcogenide glasses and films at room temperature, it gave a median of about 0.75 of the measured value, and 0.6 to 1.15 for eight in ten. Most bulk selenides read about 0.7, as did Ge₂Sb₂Te₅, the best-measured film, while one laboratory's films and two Te-rich glasses mostly read high. It followed the changes among bulk Ge–Ga–Se glasses, but among like tellurides it did worse than assuming none. Other temperatures are unchecked, and many such glasses soften or crystallise below 600 K.", "at_300_k_w_per_m_k": 0.165, "along_x_y_and_z_at_300_k_w_per_m_k": [0.186, 0.137, 0.17], "by_temperature_w_per_m_k": {"100 K": 0.146, "150 K": 0.156, "200 K": 0.161, "250 K": 0.163, "300 K": 0.165, "400 K": 0.166, "500 K": 0.167, "600 K": 0.167}}, "dielectric_response": {"method": "Perturbation theory in r²SCAN+rVV10 by our DFT code, on one shifted k-point, with the ions' part from the harmonic modes at Γ. One soft mode can dominate that part in a cell.", "known_error": "These weren't checked against measurements, and defect levels in a quenched cell's gap can inflate them. In 99 chalcogenide cells the electronic constant was a median 6% above that of a method in VASP, and the static one 9%.", "electronic_dielectric_constant": 8.66, "static_dielectric_constant": 13.0, "mean_born_charges_e": {"As": 1.78, "Se": -1.23}}, "run_times": ["r²SCAN+rVV10 relaxation, perturbation theory with a field and Allen–Feldman sums in our DFT code (98 atoms): 930 s on 16 vCPUs (AMD EPYC)."]}